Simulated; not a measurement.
{"formula": "Ti2FeRh5B2", "space_group": "P4/mbm", "property": "surface energy and work function", "of": {"face": "(2 1 0)", "terminations": ["Ti, with Rh (out of FeRh3) at 0.12 Å and Ti at 0.83 Å beneath it as cut", "Ti, with FeRh2 (out of FeRh3) at 0.12 Å and Ti at 0.83 Å beneath it as cut"]}, "method": {"name": "r²SCAN on a slab", "program": "dft"}, "notes": ["The cut isn't flat, but goes round some atoms.", "The cut breaks 22.8 Ti–Rh (2.72 to 2.89 Å), 13.0 Fe–Rh (2.56 Å), 13.0 Rh–Rh (2.68 to 2.93 Å), 6.5 Ti–B (2.56 to 2.79 Å) and 3.3 Rh–B (2.21 Å) bonds per nm², for the two new faces together.", "The slab's two sides differ, so its energy and stress are their means, and any pair of numbers is in the order of the terminations.", "The slab is bare and stoichiometric. A learned potential (PET-OMat) chose its cut and starting positions, from which r²SCAN relaxed it, with its middle held.", "The remaining notes are on the crystal's structure and ground state.", "r²SCAN puts the magnetic metals Cr, Fe and Co too low in energy beside many of their compounds, so one that has been made can seem unstable, most of all where that element is among its competing phases.", "r²SCAN can give a metal moments that are too large, or that the real one lacks, and can choose the wrong order."], "caution": "Some of these results are doubtful; see the notes after them.", "structure": {"cell": {"a": 9.123, "c": 3.013}, "sites": [["Ti", "4g", 0.176, 0.676, 0], ["Fe", "2a", 0, 0, 0], ["Rh", "2c", 0, 0.5, 0.5], ["Rh", "8j", 0.0718, 0.2153, 0.5], ["B", "4g", 0.3747, 0.8747, 0]], "relaxed_in": "r²SCAN", "starting_structure": "a calculated one from the Materials Project", "slab": {"atoms": 60, "thickness_A": 12.2, "surface_cell": {"a": 3.01, "b": 20.4, "gamma": 90.0}}}, "values": {"mean_surface_energy_J_per_m2": null, "work_function_eV": null}, "ground_state": {"method": "r²SCAN", "program": "dft", "energy_above_hull_meV_per_atom": 63, "magnetic_order": "ferromagnetic"}, "notes_on_the_results": {"notes": ["The slab, or the cell that it's set against, may not have kept the crystal's state of spins and orbitals. So its figures are unreliable, and none is given as a value."], "on_the_method": {"known_error": "None applies, since it gives no value."}}, "run_times": {"this_property": ["The learned potential PET-OMat, first guess at the structure, which DFT may not use (20 atoms): 8 s on 4 vCPUs (AMD EPYC).", "The learned potential PET-OMat, screening and relaxations of candidate slabs, 5 runs: from 40 s (at most 96 atoms, 1 face) to 2.1 min (at most 96 atoms, 7 faces) on 16 vCPUs (AMD EPYC), summing to 6.5 min.", "r²SCAN relaxation in a fixed cell, 6 runs (spin-polarised, cell with vacuum): from 2.9 min (40 atoms, 48 k-points, 6 steps) to 29 min (60 atoms, 24 k-points, 5 steps) on 16 vCPUs, summing to 73 min.", "r²SCAN single point, 9 runs (spin-polarised): from 2.7 min (40 atoms, 108 k-points, cell with vacuum) to 12 min (60 atoms, 54 k-points, cell with vacuum) on 16 vCPUs, summing to 52 min.", "Together these used 35 vCPU-hours.", "These runs were for 6 cuts of its faces together."]}}